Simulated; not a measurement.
{"formula": "ZrIrSn", "space_group": "P-62c", "property": "relaxed structure and ground state", "method": {"name": "B3LYP", "program": "dft", "in_general": "The crystal is relaxed with density functional theory in a plane-wave PAW code, using B3LYP, a hybrid functional that was fitted to molecules, with a fifth of exact exchange, with spin. DFT starts from a learned potential's guess (PET-MAD or PET-OMat) where that lies near the starting structure, and from the starting structure too where the guess goes far. A few collinear magnetic orders are tried wherever a moment survives, and the relaxation keeps the starting symmetry unless such an order lowers it. All this is at 0 K, for perfectly ordered crystals, without zero-point energy, spin–orbit coupling, a Hubbard U or long-range dispersion forces. Here r²SCAN relaxes each crystal first and searches its magnetic orders. B3LYP then relaxes it again on a coarser k-mesh, and its energy is corrected to the usual mesh by the change that r²SCAN shows between the two. In HSE06, where we tested it, that leaves an error of about 2 meV per atom in an insulator, and up to 20 in a metal. Where both functionals give a crystal no moments and a gap of over 0.15 eV, and r²SCAN shows that the coarser mesh displaces its structure, that is corrected in the same way."}, "notes": ["B3LYP began from r²SCAN's result, and ran on a coarser k-mesh. Its energy is corrected to the usual mesh by the change that r²SCAN shows between the two, which in a metal leaves it uncertain by 5 to 20 meV per atom."], "structure": {"cell": {"a": 7.403, "c": 7.486}, "sites": [["Zr", "6h", 0.0167, 0.4026, 0.25], ["Ir", "2b", 0, 0, 0.25], ["Ir", "4f", "1/3", "2/3", 0.5375], ["Sn", "6g", 0.7294, 0, 0]], "relaxed_in": "B3LYP", "starting_structure": "a calculated one from the Materials Project", "before_relaxation": {"space_group": "P-62c", "cell": {"a": 7.352, "c": 7.406}, "sites": [["Zr", "6h", 0.0189, 0.4045, 0.25], ["Ir", "2b", 0, 0, 0.25], ["Ir", "4f", "1/3", "2/3", 0.5385], ["Sn", "6g", 0.7296, 0, 0]]}}, "values": {"volume_Å3_per_atom": 19.74, "density_g_per_cm3": 11.28, "formation_energy_eV_per_atom": -0.85, "band_gap_eV": 0.0, "magnetic_order": "none"}, "notes_on_the_results": {"notes": ["Relaxed ZrIrSn: space group P-62c, 18 atoms in the primitive cell, 19.74 Å³ per atom, 11.28 g/cm³", "Neighbours: Zr has 5 Ir (2 at 2.86, 1 at 2.92 and 2 at 3.06 Å), 6 Sn (2 at 3.11, 2 at 3.13 and 2 at 3.25 Å) and 4 Zr (2 at 3.75 and 2 at 3.77 Å). Ir1 has 6 Sn at 2.74 Å and 3 Zr at 2.92 Å. Ir2 has 3 Sn at 2.74 Å, 6 Zr (3 at 2.86 and 3 at 3.06 Å) and 1 Ir at 3.18 Å. Sn has 4 Ir at 2.74 Å and 6 Zr (2 at 3.11, 2 at 3.13 and 2 at 3.25 Å). The shortest Sn–Sn distance is 3.47 Å.", "Formation energy: −0.850 eV per atom, from hcp Zr (space group P6_3/mmc), fcc Ir (space group Fm-3m) and grey Sn (space group Fd-3m).", "Magnetism: no moments. No lower state with moments came from a search in r²SCAN, or from a start with high spins in B3LYP.", "r²SCAN had relaxed the crystal to 19.21 Å³ per atom.", "Band gap (B3LYP): none, so it is a metal."]}, "run_times": {"this_calculation": ["The learned potential PET-MAD, first guess at the structure, which DFT may not use (18 atoms): 11 s on 4 vCPUs (AMD EPYC).", "r²SCAN single point, 5 runs (18 atoms): from 14 s (4×4×4 k-mesh) to 39 s (5×5×5 k-mesh, spin-polarised, light settings) on 4 vCPUs (AMD EPYC), summing to 2.4 min.", "r²SCAN single point, 2 runs (18 atoms, 7×7×7 k-mesh): 17 to 21 s each on 16 vCPUs.", "r²SCAN relaxation (18 atoms, 5×5×5 k-mesh, 6 steps): 18 s on 16 vCPUs (AMD EPYC).", "B3LYP single point, 3 runs (18 atoms, 4×4×4 k-mesh): from 1.8 min to 6.5 min (spin-polarised) on 32 vCPUs, summing to 13 min.", "B3LYP relaxation (18 atoms, 4×4×4 k-mesh, 6 steps): 8.4 min on 32 vCPUs (Intel Xeon).", "Together these used 12 vCPU-hours."]}}